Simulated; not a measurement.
{"material": "amorphous Fe₄₅Co₃₅B₁₅Zr₅", "nominal_atomic_percent": {"B": 15.0, "Co": 35.0, "Fe": 45.0, "Zr": 5.0}, "how_its_cells_were_made": "The learned potential PET-OMat-S 1.0 cooled 4 melts of about 100 atoms (starting temperature 2600 to 3000 K) at 71 to 83 K/ps, with its pressure corrected to DFT's, to 45% of their starting temperature, and then to 300 K in a few ps. VASP, in r²SCAN at one k-point, with collinear spin from a ferromagnetic start, then relaxed each glass's atoms and volume at 0 K. So fast a quench leaves more disorder than a real glass has, and the composition may really crystallise or unmix.", "cell": "Number 3 of 4. One cell's values scatter about the glass's.", "atoms_in_the_cell": {"B": 15, "Co": 35, "Fe": 45, "Zr": 5}, "structure": {"method": "A learned potential's quench, relaxed in r²SCAN by VASP.", "cubic_cell_side_angstrom": 10.36, "positions_angstrom": {"B": [[10.27, 3.48, 2.54], [6.45, 1.34, 0.41], [4.54, 9.92, 5.74], [7.76, 10.02, 7.92], [0.34, 8.52, 3.27], [5.98, 2.95, 7.77], [3.53, 7.99, 2.14], [5.43, 2.51, 3.11], [3.32, 4.42, 2.8], [8.39, 6.12, 1.34], [9.71, 0.55, 0.17], [1.71, 2.87, 8.52], [4.19, 9.53, 1.53], [6.25, 0.01, 5.4], [8.88, 1.1, 7.35]], "Co": [[1.62, 4.47, 5.47], [5.41, 0.73, 2.03], [1.84, 6.76, 5.95], [4.57, 1.39, 6.91], [1.66, 4.97, 7.85], [6.49, 3.13, 9.73], [0.05, 5.05, 1.19], [2.24, 0.92, 8.0], [5.99, 9.5, 7.13], [5.33, 4.55, 3.13], [2.89, 0.8, 5.42], [5.88, 5.87, 5.43], [3.87, 9.53, 8.04], [8.03, 0.32, 1.5], [6.9, 2.77, 1.78], [1.86, 3.23, 1.97], [7.22, 0.63, 3.74], [3.91, 5.6, 9.35], [5.37, 1.19, 8.97], [8.87, 2.18, 3.08], [10.3, 1.46, 8.76], [7.88, 8.02, 1.3], [4.72, 6.97, 3.42], [4.01, 9.44, 3.72], [1.8, 9.13, 6.67], [9.69, 0.14, 3.89], [5.05, 1.25, 4.52], [2.29, 4.08, 10.18], [8.21, 6.18, 4.77], [7.94, 1.01, 9.4], [9.64, 4.17, 4.43], [3.54, 5.46, 4.59], [8.27, 4.54, 2.52], [2.23, 7.62, 3.81], [6.98, 6.59, 3.0]], "Fe": [[5.24, 7.3, 8.21], [2.55, 2.81, 6.56], [8.25, 3.03, 8.2], [2.8, 7.42, 8.08], [0.01, 3.3, 6.94], [1.68, 1.74, 0.02], [7.51, 6.86, 9.52], [0.09, 3.86, 9.47], [0.3, 7.31, 7.91], [8.91, 2.09, 5.4], [1.58, 6.28, 9.84], [1.3, 7.37, 1.61], [7.02, 3.26, 4.31], [8.33, 8.65, 3.6], [10.28, 8.28, 5.35], [3.6, 7.94, 0.03], [9.74, 6.67, 3.01], [9.17, 5.36, 8.23], [4.02, 7.84, 5.83], [2.1, 9.57, 1.82], [9.21, 2.58, 0.69], [9.91, 9.16, 1.52], [9.75, 7.03, 0.0], [8.86, 9.14, 9.63], [1.55, 9.96, 4.15], [8.19, 4.62, 10.29], [6.28, 5.02, 8.23], [0.48, 0.79, 6.16], [5.17, 3.59, 5.94], [3.96, 3.29, 8.46], [3.86, 5.45, 6.91], [3.42, 3.02, 4.16], [0.97, 2.33, 4.25], [8.28, 10.02, 5.81], [3.06, 1.15, 2.7], [9.86, 9.57, 7.54], [0.44, 1.1, 2.02], [6.23, 8.32, 4.86], [3.64, 0.32, 10.27], [10.08, 5.79, 6.06], [7.83, 4.4, 6.31], [1.31, 5.12, 3.3], [6.02, 8.83, 2.45], [3.22, 5.91, 1.54], [6.92, 1.58, 6.59]], "Zr": [[6.12, 9.29, 10.0], [5.85, 5.82, 0.83], [7.87, 7.54, 7.03], [4.35, 2.97, 0.92], [1.27, 9.31, 9.63]]}}, "density": {"method": "The volume that VASP's r²SCAN gave after the learned potential's quench.", "known_error": "Against 31 measured amorphous metals it was 3% high on average, and its root-mean-square error in a change was 9%.", "g_per_cm3": 7.76}}